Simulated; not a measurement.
{"formula": "Au2Zn4Ga", "space_group": "C2/m", "property": "electric field gradients and quadrupole couplings", "method": {"name": "r²SCAN", "program": "dft", "known_error": "These runs use's own PAW data, which differ from the ground state's."}, "notes": ["The gradients are for atoms at rest. Vzz is the tensor's principal value of largest size. A coupling is the size of eQVzz/h, for the isotope's tabulated quadrupole moment Q (Stone, IAEA, INDC(NDS)-0833, 2021). A site's number counts its element's sites in the structure's order.", "Spin–orbit coupling is left out, which can move the gradients at and beside Au. In our tests it moved some heavy elements' by next to nothing, and Bi's in Bi₂Se₃ by over half."], "caution": "Some of these results are doubtful; see the notes after them.", "values": {"sites": {"Au": {"Vzz_1e21_V_per_m2": -14.2, "asymmetry": 0.78, "Vzz_axis": "at 81° to its shortest bond (to Zn)", "isotope": "197Au", "quadrupole_coupling_size_MHz": 188, "highest_NQR_line_MHz": 103}, "Zn1": {"Vzz_1e21_V_per_m2": 3.28, "asymmetry": 0.68, "isotope": "67Zn", "quadrupole_coupling_size_MHz": 9.67, "highest_NQR_line_MHz": 2.7}, "Zn2": {"Vzz_1e21_V_per_m2": -4.09, "asymmetry": 0.82, "isotope": "67Zn", "quadrupole_coupling_size_MHz": 12.1, "highest_NQR_line_MHz": 3.29}, "Ga": {"Vzz_1e21_V_per_m2": 4.93, "asymmetry": 0.92, "isotope": "69Ga", "quadrupole_coupling_size_MHz": 20.4, "highest_NQR_line_MHz": 11.6}}}, "structure": {"cell": {"a": 8.464, "b": 3.812, "c": 8.325, "beta": 120.74}, "sites": [["Au", "4i", 0.2871, 0, 0.7473], ["Zn", "4i", 0.0815, 0, 0.3909], ["Zn", "4i", 0.3593, 0, 0.1414], ["Ga", "2a", 0, 0, 0]], "relaxed_in": "r²SCAN", "starting_structure": "a calculated one from the Alexandria database"}, "ground_state": {"method": "r²SCAN", "program": "dft", "energy_above_hull_meV_per_atom": 55, "magnetic_order": "none"}, "notes_on_the_results": {"notes": ["By Löwdin's projections in the DFT code, Au's d orbitals hold 9.72 electrons, and dxy + dx²−y² − (dxz + dyz)/2 − dz² is +0.01, with z along the axis of Vzz. These counts move charge from anions to cations, so they compare only between sites with like neighbours, and to about 0.03 electron. A positive imbalance makes Vzz more positive, but uneven p orbitals, which aren't counted, often outweigh it.", "The gradient at Au is less sure than the known error says. Those of linear gold(I) were 11 to 38% too small, and those of square-planar gold(III) up to 1.9 mm/s off, most of all where the measured one is near zero.", "At Zn1, Zn2 and Ga, a coarser mesh of k-points may change the gradient by up to a quarter, or by 0.04 × 10²¹ V/m² where it is small.", "Where the asymmetry is near 1, Vzz's sign and axis say little."]}, "run_times": {"this_property": ["r²SCAN single point with electric field gradients (7 atoms, 3,600 k-points): 31 s on 16 vCPUs (Intel Xeon).", "r²SCAN single point with electric field gradients on a coarser k-mesh as a check (7 atoms, 1,944 k-points): 84 s on 4 vCPUs (Intel Xeon).", "r²SCAN single point (7 atoms, 882 k-points): 15 s on 16 vCPUs (AMD EPYC).", "Together these used 18 vCPU-minutes."]}}